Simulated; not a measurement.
{"formula": "Mn2RuSn", "space_group": "I-4m2", "property": "surface energy and work function", "of": {"face": "(1 1 2)", "termination": "Mn2RuSn, with Mn2RuSn at 2.28 Å beneath it as cut"}, "method": {"name": "r²SCAN on a slab", "program": "dft", "known_error": "In our r²SCAN tests on four faces of Fe and Ni, work functions were 0.25 to 1.0 eV too low, and Fe's mean surface energy matched measurement; other magnets' are untested."}, "notes": ["The slab was started in the crystal's magnetic order, and no other was tried at the face.", "The surface stress is rough: in our test on one face of a metal, it went from 0.8 to 1.9 N/m with the mesh and the thickness.", "The moments are sizes, for each element's outermost atoms, however deep those lie. Each is within a sphere whose radius is about 0.4 of its atom's shortest bond, so a change in that bond at the face changes the value by that alone.", "The cut breaks 14.8 Mn–Ru (2.79 to 2.81 Å), 14.8 Mn–Sn (2.79 to 2.81 Å), 7.4 Mn–Mn (2.79 Å) and 7.4 Ru–Sn (2.79 Å) bonds per nm², for the two new faces together.", "The slab is bare and stoichiometric. A learned potential (PET-OMat) chose its cut and starting positions, from which r²SCAN relaxed it. A reconstruction may have been missed, and no other thickness was tried.", "The values leave out spin–orbit coupling.", "The remaining notes are on the crystal's structure and ground state.", "r²SCAN can give a metal moments that are too large, or that the real one lacks, and can choose the wrong order.", "r²SCAN's large moments on Mn made several metals' volumes over 5% too large in our tests."], "caution": "The crystal's structure or ground state is in some doubt; see the notes after the results.", "structure": {"cell": {"a": 3.977, "c": 7.804}, "sites": [["Mn", "2a", 0, 0, 0], ["Mn", "2c", 0, 0.5, 0.25], ["Ru", "2b", 0, 0, 0.5], ["Sn", "2d", 0, 0.5, 0.75]], "relaxed_in": "r²SCAN", "starting_structure": "a calculated one from the Materials Project", "slab": {"atoms": 48, "thickness_A": 13.7, "surface_cell": {"a": 5.62, "b": 9.62, "gamma": 90.0}}}, "values": {"surface_energy_J_per_m2": 1.29, "work_function_eV": 4.41, "tensile_surface_stress_averaged_over_directions_N_per_m": 2.2, "outer_atoms_move_out_from_slab_middle_A": {"Sn": 0.27, "Mn": 0.0, "Ru": -0.22}, "moment_within_spheres_of_topmost_atoms_μB": {"Mn": 4.03}, "their_moment_within_spheres_in_the_crystal_μB": {"Mn": 3.79}}, "ground_state": {"method": "r²SCAN", "program": "dft", "energy_above_hull_meV_per_atom": 0, "magnetic_order": "ferrimagnetic"}, "notes_on_the_results": {"notes": ["The remaining notes are on the crystal's structure and ground state.", "The crystal's relaxation began in space group F-43m with 4 atoms in the primitive cell, and didn't keep that symmetry.", "Its opposed Mn moments are equal, as in an antiferromagnet, and it counts as ferrimagnetic only because no symmetry relates their sites.", "Against the structure on which the magnetic orders were first compared, the lowest one's relaxation strains the crystal by up to 21.2%."]}, "run_times": {"this_property": ["The learned potential PET-OMat, first guess at the structure, which DFT may not use (16 atoms): 9 s on 4 vCPUs (AMD EPYC).", "The learned potential PET-OMat, screening and relaxations of candidate slabs, 3 runs (at most 96 atoms): from 52 s (1 face) to 2.6 min (11 faces) on 16 vCPUs (AMD EPYC), summing to 4.5 min.", "r²SCAN relaxation in a fixed cell, 5 runs (spin-polarised, cell with vacuum): from 85 s (32 atoms, 49 k-points, 4 steps) to 11 min (64 atoms, 20 k-points, 6 steps) on 16 vCPUs (AMD EPYC), summing to 28 min.", "r²SCAN single point, 9 runs (spin-polarised): from 47 s (16 atoms, 900 k-points) to 6.0 min (64 atoms, 42 k-points, cell with vacuum) on 16 vCPUs (AMD EPYC), summing to 23 min.", "Together these used 15 vCPU-hours.", "These runs were for 5 cuts of its faces together."]}}